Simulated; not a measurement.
{"formula": "Ba2Zn2Bi2O", "space_group": "P6_3/mmc", "property": "band gap under pressure", "method": {"name": "r²SCAN+rVV10, from cells of slightly less and more volume with the shape and atoms relaxed, at 0 K", "program": "dft", "known_error": "In our tests of r²SCAN on nine mostly stiff crystals without moments, the gap's dE/d ln V was on average 1.0 eV from the measured one and its dE/dP 7 meV per GPa, though a soft crystal's error per GPa can be many times that."}, "notes": ["The remaining notes are on the crystal's structure and ground state.", "Without spin–orbit coupling, the gap in r²SCAN+rVV10 of a compound of Pb, Bi or Po can be far wider than the real one, as it is in PbTe and Bi₂Te₃."], "caution": "Some of these results are doubtful; see the notes after them.", "values": {"gap_slope_with_pressure_meV_per_GPa": 63.4, "gap_slope_with_log_volume_eV": -2.97, "least_direct_gap_slope_with_log_volume_eV": -2.97, "hydrostatic_bulk_modulus_GPa": 46.9}, "structure": {"cell": {"a": 4.666, "c": 20.284}, "sites": [["Ba", "2a", 0, 0, 0], ["Ba", "2b", 0, 0, 0.25], ["Zn", "4f", "1/3", "2/3", 0.1515], ["Bi", "4f", "1/3", "2/3", 0.6126], ["O", "2c", "1/3", "2/3", 0.25]], "relaxed_in": "r²SCAN+rVV10", "starting_structure": "a guess, made by putting other elements into another crystal's structure, and relaxing or resizing it with learned potentials"}, "ground_state": {"method": "r²SCAN+rVV10", "program": "dft", "energy_above_hull_meV_per_atom": 0, "band_gap_eV": 0.1, "band_gap_with_spin_orbit_eV": 0.0, "magnetic_order": "none"}, "notes_on_the_results": {"notes": ["With 1% less and more volume (steps of 0.01 in ln V), and the shape and atoms relaxed, the pressure changes by +0.48 and −0.46 GPa, which is a bulk modulus of 46.9 GPa. Each 1% of volume changes a by 0.29% and c by 0.43%.", "The r²SCAN+rVV10 gap changes by +30 meV when squeezed and by −30 meV when stretched, so dE/d ln V is −2.97 eV and dE/dP is 63.4 meV per GPa.", "The gap stays direct, so the least direct gap has nearly the same slope.", "Spin–orbit coupling closes the gap in r²SCAN+rVV10, so these values, which leave it out, may be far off."]}, "run_times": {"this_property": ["r²SCAN+rVV10 relaxation in a fixed cell, 5 runs (14 atoms, 363 k-points): from 12 s (1 step) to 29 s (4 steps) on 16 vCPUs (AMD EPYC), summing to 94 s.", "r²SCAN+rVV10 single point with band energies, 3 runs (14 atoms): from 14 s (98 k-points, bands at 52 k-points) to 18 s (162 k-points, bands at 78 k-points) on 16 vCPUs (AMD EPYC), summing to 47 s.", "Together these used 38 vCPU-minutes."]}}